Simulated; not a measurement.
{"material": "amorphous GaScO₃ on monolayer WSe₂", "family": "amorphous insulators on monolayer channels", "design": {"channel": "WSe2", "host": "Ga", "guest": "Sc", "share": 0.5, "nitrogen": 0}, "what": "one periodic stack of amorphous GaScO₃ and monolayer WSe₂, with two interfaces", "formula": "Ga27Sc27W12H8O85Se24", "method": "A stack is periodic, with one perfect trigonal prismatic sheet of 12 formula units between the two faces of a film of the insulator. The film was melted and quenched alone by the learned potential PET-MAD, with every mass set to 25 u, and four hydrogens on each face, which extra anions balance (two H₂O in an oxide). Restraints kept it within 21 Å, the anions apart, and each hydrogen on an anion near its face. That potential, with D3's dispersion, laid the sheet on the film and set the stack's height. Then r²SCAN+rVV10 relaxed its atoms for up to about eight steps at Γ, and r²SCAN at one other k-point lined up the sheet and the film's middle by the potentials at their atoms. The insulator's edges are medians over 6 cells of the glass alone, which PET-MAD quenched and r²SCAN relaxed. They are from PBE0 with 1/ε∞ of exact exchange, in one snapshot of PET-MAD's zero-point and 300 K vibrations. The sheet is cut from the 2H crystal, as r²SCAN+rVV10 relaxes that. Its edges are the free sheet's in HSE06, each moved as spin–orbit coupling moves r²SCAN's. The code is our DFT code, but for the crystal, the spin–orbit shifts and the glass's ε∞, which are VASP's.", "check_against_measurements": {"summary": "This method failed its check, against 20 barriers for holes by photoemission on MoS₂ and WS₂ of one or more layers. A change of insulator was 1.31 eV off (root mean square), where 0.5 was allowed and predicting no change gives 1.28. The values were 1.0 eV off, and the worst, one each of TiO₂ and ZnO, 2.5 eV. Three changes of channel on silica were 0.95 eV off, against 0.57. Six conduction edges by internal photoemission were from 0.4 eV too low to 1.4 eV too high. These figures are from before hydrogen was tethered to the anions in the melt. The channel's gap, which the barrier for electrons subtracts, is unchecked, as are the density, the permittivity and the bonds.", "properties": {}}, "caveats": ["The barriers rest on the dipoles of the film's faces, which the potential and the assumed amount of hydrogen set, and the standard errors leave that out. The potential feels no long-range field, and nothing keeps a film unpolarised. So a stack's barriers are for the film's middle, between faces whose own can differ by 2 eV. An insulator that is grown on a sheet may meet it quite differently, and its screening of the sheet's gap isn't included.", "A stack has a gap if r²SCAN gives it over 0.3 eV at its one k-point. The others are averaged in, and the mean is unsound if they are the majority.", "By our own rule, a cell is partly crystallised if its cations' strongest Bragg peak is over half a perfect crystal's. Glassy ones have 0.15 to 0.4 of it, and some lie between.", "The hybrid's gaps of these glasses can miss those of real films by about 2 eV either way. Silica's is 9.9 eV against a measured 8.9 (Afanas'ev and Stesmans, 2000).", "The quick quench leaves defects in some films, such as molecules of water, or silicon with under four anions."], "this_stack": {"electron_barrier_ev": 1.128, "hole_barrier_ev": 2.54, "r2scan_gap_at_one_k_point_ev": 2.293}, "mean_of_all_stacks": {"electron_barrier_ev": 1.047, "hole_barrier_ev": 2.621, "percent_with_a_gap": 100.0}, "partly_crystallised": false, "strongest_bragg_peak_of_the_cations": 0.339, "closest_pair_across_without_hydrogen": {"atoms": "Se–O", "angstrom": 2.95}, "hydrogens_on_no_anion": 0, "oxygens_with_two_or_more_hydrogens": 0, "quench_ps": 15.3, "structure_from_learned_potential": {"lattice_angstrom": [[11.424, 0.0, 0.0], [-5.712, 9.894, 0.0], [0.0, 0.0, 26.042]], "sites_fractional": [["W", 0.1782, 0.6773, 0.0718], ["Se", 0.8446, 0.3437, 0.0073], ["Se", 0.8457, 0.3454, 0.1347], ["W", 0.3457, 0.0112, 0.0713], ["Se", 0.0119, 0.6776, 0.0075], ["Se", 0.0105, 0.6762, 0.1347], ["W", 0.1788, 0.1793, 0.0709], ["Se", 0.8434, 0.8432, 0.0081], ["Se", 0.8446, 0.8449, 0.135], ["W", 0.3436, 0.5098, 0.0726], ["Se", 0.0108, 0.1774, 0.0072], ["Se", 0.012, 0.1783, 0.1351], ["W", 0.5109, 0.8441, 0.0728], ["Se", 0.1793, 0.5116, 0.0078], ["Se", 0.1769, 0.5105, 0.1361], ["W", 0.5113, 0.344, 0.0717], ["Se", 0.1787, 0.0112, 0.0074], ["Se", 0.1801, 0.0139, 0.1338], ["W", 0.6777, 0.6762, 0.0724], ["Se", 0.346, 0.3459, 0.0076], ["Se", 0.3442, 0.3432, 0.1359], ["W", 0.8449, 0.0117, 0.0716], ["Se", 0.5111, 0.6766, 0.01], ["Se", 0.511, 0.6769, 0.1365], ["W", 0.6783, 0.1777, 0.0715], ["Se", 0.3457, 0.8436, 0.008], ["Se", 0.3437, 0.8445, 0.136], ["W", 0.8443, 0.5105, 0.0711], ["Se", 0.5121, 0.1777, 0.0075], ["Se", 0.5118, 0.1775, 0.1355], ["W", 0.0118, 0.8444, 0.0711], ["Se", 0.6773, 0.5108, 0.0077], ["Se", 0.6783, 0.5098, 0.1358], ["W", 0.0121, 0.3448, 0.0713], ["Se", 0.6767, 0.0092, 0.008], ["Se", 0.679, 0.012, 0.1358], ["Ga", 0.2489, 0.6392, 0.606], ["Sc", 0.9726, 0.1349, 0.4769], ["Ga", 0.3572, 0.2716, 0.3199], ["O", 0.0524, 0.5882, 0.2738], ["Ga", 0.3096, 0.751, 0.4443], ["Sc", 0.2014, 0.6318, 0.3249], ["Sc", 0.2805, 0.1964, 0.447], ["Sc", 0.6839, 0.5909, 0.3329], ["O", 0.1214, 0.2488, 0.6039], ["O", 0.8712, 0.2642, 0.6503], ["O", 0.2557, 0.3969, 0.747], ["O", 0.1246, 0.9002, 0.3245], ["Sc", 0.7137, 0.3067, 0.6229], ["Ga", 0.8722, 0.324, 0.7195], ["Sc", 0.1201, 0.8471, 0.6191], ["O", 0.9983, 0.0417, 0.3504], ["O", 0.0257, 0.4522, 0.7466], ["O", 0.9607, 0.1791, 0.8316], ["O", 0.6742, 0.1415, 0.4517], ["Sc", 0.2135, 0.9134, 0.4926], ["O", 0.9353, 0.2582, 0.3167], ["Ga", 0.8172, 0.1268, 0.2725], ["O", 0.3144, 0.1152, 0.5136], ["O", 0.4957, 0.7975, 0.4291], ["O", 0.4687, 0.589, 0.6771], ["O", 0.4255, 0.7782, 0.6161], ["O", 0.1722, 0.4787, 0.6512], ["O", 0.3591, 0.0859, 0.7181], ["O", 0.6885, 0.1502, 0.853], ["O", 0.4029, 0.3273, 0.5647], ["O", 0.0743, 0.0406, 0.4571], ["Ga", 0.6716, 0.4768, 0.7057], ["Ga", 0.3156, 0.9586, 0.349], ["O", 0.1282, 0.7216, 0.4592], ["O", 0.6084, 0.0888, 0.6393], ["Ga", 0.574, 0.7315, 0.5433], ["O", 0.0314, 0.9134, 0.678], ["O", 0.5014, 0.0111, 0.375], ["O", 0.1592, 0.789, 0.5536], ["Sc", 0.9814, 0.7173, 0.2837], ["Sc", 0.4877, 0.4787, 0.616], ["O", 0.8685, 0.4152, 0.5715], ["O", 0.3239, 0.6674, 0.7329], ["O", 0.0542, 0.8663, 0.2282], ["O", 0.2376, 0.5544, 0.4508], ["Sc", 0.7579, 0.8002, 0.4256], ["Ga", 0.7727, 0.0908, 0.8121], ["O", 0.0553, 0.1773, 0.698], ["O", 0.2184, 0.1506, 0.7743], ["O", 0.934, 0.4512, 0.4672], ["O", 0.7621, 0.6613, 0.7131], ["O", 0.1962, 0.2069, 0.2832], ["Ga", 0.5392, 0.7838, 0.8368], ["Sc", 0.8847, 0.4175, 0.3107], ["O", 0.146, 0.6874, 0.6512], ["O", 0.6584, 0.6794, 0.5937], ["O", 0.601, 0.1948, 0.5522], ["O", 0.744, 0.2875, 0.3646], ["O", 0.6764, 0.6994, 0.4931], ["Sc", 0.0941, 0.2482, 0.345], ["Ga", 0.3467, 0.8248, 0.7685], ["O", 0.9051, 0.7201, 0.6005], ["O", 0.1736, 0.4505, 0.3582], ["O", 0.7155, 0.0072, 0.3271], ["Ga", 0.598, 0.9551, 0.4664], ["O", 0.809, 0.1479, 0.744], ["O", 0.8522, 0.9817, 0.6286], ["Sc", 0.7542, 0.0522, 0.672], ["O", 0.4276, 0.8505, 0.8292], ["O", 0.2523, 0.0101, 0.4124], ["O", 0.3917, 0.9081, 0.4936], ["O", 0.3438, 0.312, 0.6647], ["O", 0.2703, 0.2858, 0.3813], ["O", 0.4802, 0.9166, 0.7164], ["O", 0.2806, 0.7821, 0.3765], ["O", 0.9484, 0.9075, 0.781], ["O", 0.7121, 0.5572, 0.408], ["Sc", 0.7933, 0.1469, 0.3854], ["Ga", 0.0354, 0.0667, 0.6393], ["O", 0.7165, 0.9104, 0.8159], ["Sc", 0.4777, 0.9684, 0.571], ["O", 0.4089, 0.5741, 0.5538], ["O", 0.5477, 0.6623, 0.7881], ["Ga", 0.7456, 0.8657, 0.2964], ["O", 0.5161, 0.411, 0.7475], ["Sc", 0.5593, 0.197, 0.392], ["Sc", 0.0985, 0.2265, 0.771], ["Ga", 0.2015, 0.3416, 0.6717], ["O", 0.1476, 0.5252, 0.5532], ["Ga", 0.4348, 0.5271, 0.7448], ["O", 0.604, 0.9042, 0.535], ["O", 0.1876, 0.8184, 0.7585], ["Ga", 0.0711, 0.9556, 0.3902], ["O", 0.8796, 0.0156, 0.2516], ["Ga", 0.1494, 0.5844, 0.7063], ["O", 0.6746, 0.8506, 0.6982], ["O", 0.8961, 0.6582, 0.4984], ["Ga", 0.3005, 0.4762, 0.4998], ["O", 0.7373, 0.3592, 0.7046], ["Sc", 0.789, 0.2895, 0.507], ["Sc", 0.7377, 0.7922, 0.7607], ["O", 0.0079, 0.5409, 0.3723], ["O", 0.831, 0.7675, 0.2895], ["Sc", 0.5028, 0.8443, 0.344], ["Sc", 0.9242, 0.6207, 0.4259], ["Ga", 0.2254, 0.194, 0.5598], ["Sc", 0.3713, 0.5102, 0.3759], ["Sc", 0.0249, 0.6035, 0.5281], ["O", 0.1197, 0.0234, 0.5868], ["O", 0.5827, 0.822, 0.2638], ["Sc", 0.0504, 0.0101, 0.278], ["O", 0.4204, 0.158, 0.3312], ["Ga", 0.4984, 0.2651, 0.5261], ["O", 0.3384, 0.9703, 0.6175], ["O", 0.429, 0.4861, 0.4499], ["Ga", 0.7727, 0.6394, 0.5473], ["Sc", 0.0079, 0.3446, 0.5901], ["Sc", 0.1379, 0.9527, 0.7452], ["O", 0.6479, 0.4575, 0.5233], ["O", 0.6574, 0.754, 0.3591], ["O", 0.1915, 0.2834, 0.4994], ["O", 0.4839, 0.4544, 0.3252], ["O", 0.7685, 0.2481, 0.2489], ["O", 0.805, 0.5337, 0.3022], ["O", 0.3485, 0.8617, 0.2916], ["O", 0.924, 0.7909, 0.4032], ["Sc", 0.8131, 0.7862, 0.6479], ["Ga", 0.4417, 0.0241, 0.6758], ["Ga", 0.5901, 0.4913, 0.461], ["Ga", 0.3663, 0.2469, 0.728], ["O", 0.5014, 0.2882, 0.4506], ["O", 0.5344, 0.7189, 0.9], ["O", 0.6277, 0.4294, 0.6361], ["O", 0.7854, 0.9887, 0.4419], ["Ga", 0.4792, 0.7607, 0.6841], ["O", 0.9871, 0.256, 0.4181], ["O", 0.9051, 0.2158, 0.5305], ["O", 0.3864, 0.649, 0.3269], ["Ga", 0.062, 0.4499, 0.4194], ["H", 0.5238, 0.7281, 0.2558], ["H", 0.9986, 0.8457, 0.1979], ["H", 0.685, 0.2178, 0.2307], ["H", 0.3692, 0.8964, 0.2572], ["H", 0.458, 0.7144, 0.9173], ["H", 0.5942, 0.081, 0.8545], ["H", 0.9715, 0.2024, 0.8674], ["H", 0.9492, 0.9339, 0.8162]]}, "structure_after_r2scan": {"lattice_angstrom": [[11.424, 0.0, 0.0], [-5.712, 9.894, 0.0], [0.0, 0.0, 26.042]], "sites_fractional": [["W", 0.2531, 0.7174, 0.066], ["Se", 0.9197, 0.3841, 0.0015], ["Se", 0.9202, 0.3849, 0.13], ["W", 0.4192, 0.0507, 0.066], ["Se", 0.0867, 0.7175, 0.0015], ["Se", 0.0862, 0.7171, 0.1295], ["W", 0.2531, 0.2177, 0.0658], ["Se", 0.9187, 0.8841, 0.0017], ["Se", 0.9177, 0.8852, 0.1283], ["W", 0.42, 0.5515, 0.0662], ["Se", 0.0866, 0.2183, 0.0015], ["Se", 0.0861, 0.2175, 0.13], ["W", 0.5869, 0.8843, 0.0664], ["Se", 0.2534, 0.5509, 0.0019], ["Se", 0.2528, 0.5508, 0.1303], ["W", 0.5863, 0.3846, 0.0661], ["Se", 0.2534, 0.0513, 0.0015], ["Se", 0.2526, 0.0511, 0.13], ["W", 0.7518, 0.7163, 0.066], ["Se", 0.4201, 0.3853, 0.0018], ["Se", 0.4193, 0.3841, 0.1302], ["W", 0.9191, 0.0525, 0.0654], ["Se", 0.5873, 0.7179, 0.0023], ["Se", 0.5865, 0.7175, 0.1307], ["W", 0.7531, 0.2178, 0.0658], ["Se", 0.4203, 0.8842, 0.002], ["Se", 0.4194, 0.8841, 0.1303], ["W", 0.9195, 0.5507, 0.0656], ["Se", 0.586, 0.2178, 0.0019], ["Se", 0.586, 0.2174, 0.13], ["W", 0.0868, 0.8846, 0.0654], ["Se", 0.7524, 0.5505, 0.0017], ["Se", 0.7536, 0.5509, 0.1303], ["W", 0.0864, 0.3846, 0.0659], ["Se", 0.7519, 0.0509, 0.0014], ["Se", 0.7533, 0.0519, 0.1303], ["Ga", 0.2311, 0.6251, 0.6074], ["Sc", 0.9608, 0.1263, 0.4786], ["Ga", 0.3455, 0.2669, 0.3217], ["O", 0.039, 0.5832, 0.276], ["Ga", 0.293, 0.7462, 0.4471], ["Sc", 0.1895, 0.6256, 0.3267], ["Sc", 0.2638, 0.1825, 0.448], ["Sc", 0.672, 0.5891, 0.3338], ["O", 0.1001, 0.2357, 0.6043], ["O", 0.8494, 0.251, 0.6522], ["O", 0.2336, 0.3844, 0.7477], ["O", 0.1117, 0.8938, 0.3262], ["Sc", 0.693, 0.2951, 0.6246], ["Ga", 0.8494, 0.3084, 0.7217], ["Sc", 0.0968, 0.8318, 0.6217], ["O", 0.987, 0.0363, 0.3523], ["O", 0.007, 0.4333, 0.7475], ["O", 0.9367, 0.1592, 0.8333], ["O", 0.6591, 0.1295, 0.4523], ["Sc", 0.181, 0.9, 0.4949], ["O", 0.9222, 0.2525, 0.3195], ["Ga", 0.8072, 0.1243, 0.2733], ["O", 0.2967, 0.1043, 0.5157], ["O", 0.4802, 0.7929, 0.4308], ["O", 0.4479, 0.5773, 0.679], ["O", 0.4065, 0.7665, 0.6171], ["O", 0.1533, 0.4654, 0.6523], ["O", 0.3337, 0.0717, 0.718], ["O", 0.668, 0.1419, 0.8539], ["O", 0.3826, 0.3164, 0.5668], ["O", 0.0578, 0.0237, 0.4601], ["Ga", 0.6509, 0.4645, 0.7082], ["Ga", 0.3014, 0.9499, 0.3505], ["O", 0.1059, 0.71, 0.4604], ["O", 0.5865, 0.0805, 0.6411], ["Ga", 0.5527, 0.7224, 0.5467], ["O", 0.0084, 0.9016, 0.6792], ["O", 0.4862, 0.0025, 0.3748], ["O", 0.1258, 0.7754, 0.5549], ["Sc", 0.9714, 0.7146, 0.2849], ["Sc", 0.4683, 0.4678, 0.6179], ["O", 0.8478, 0.4012, 0.5727], ["O", 0.3014, 0.6562, 0.7342], ["O", 0.0569, 0.8682, 0.2305], ["O", 0.2222, 0.5476, 0.4531], ["Sc", 0.7464, 0.7863, 0.4278], ["Ga", 0.7473, 0.0736, 0.8146], ["O", 0.0335, 0.1644, 0.6986], ["O", 0.1941, 0.1394, 0.775], ["O", 0.9146, 0.4379, 0.4681], ["O", 0.7383, 0.649, 0.7161], ["O", 0.1844, 0.2023, 0.2852], ["Ga", 0.5056, 0.7643, 0.8384], ["Sc", 0.8724, 0.4128, 0.3119], ["O", 0.1246, 0.6722, 0.6518], ["O", 0.6346, 0.6675, 0.5969], ["O", 0.5819, 0.1842, 0.553], ["O", 0.7299, 0.2808, 0.3665], ["O", 0.664, 0.6999, 0.4977], ["Sc", 0.0832, 0.2426, 0.3463], ["Ga", 0.3227, 0.8149, 0.7683], ["O", 0.88, 0.7084, 0.6024], ["O", 0.1623, 0.444, 0.3601], ["O", 0.7044, 0.004, 0.3279], ["Ga", 0.5972, 0.9457, 0.4671], ["O", 0.7867, 0.1322, 0.7463], ["O", 0.8285, 0.9688, 0.6305], ["Sc", 0.7298, 0.039, 0.6737], ["O", 0.4058, 0.8439, 0.8287], ["O", 0.2375, 0.0012, 0.4139], ["O", 0.3588, 0.891, 0.4979], ["O", 0.323, 0.2988, 0.6661], ["O", 0.2586, 0.2794, 0.3837], ["O", 0.4573, 0.9049, 0.7167], ["O", 0.2639, 0.7736, 0.379], ["O", 0.9238, 0.9012, 0.782], ["O", 0.694, 0.5568, 0.4105], ["Sc", 0.7835, 0.1432, 0.386], ["Ga", 0.0123, 0.0539, 0.6397], ["O", 0.6871, 0.8927, 0.8204], ["Sc", 0.4537, 0.9584, 0.5693], ["O", 0.3872, 0.5631, 0.5558], ["O", 0.522, 0.6484, 0.7898], ["Ga", 0.7369, 0.8641, 0.2976], ["O", 0.4934, 0.3973, 0.7489], ["Sc", 0.5443, 0.1868, 0.3933], ["Sc", 0.0739, 0.2168, 0.7715], ["Ga", 0.1805, 0.3273, 0.6725], ["O", 0.1255, 0.5133, 0.555], ["Ga", 0.4126, 0.5131, 0.7461], ["O", 0.5835, 0.8954, 0.5364], ["O", 0.1626, 0.8064, 0.758], ["Ga", 0.0569, 0.946, 0.3909], ["O", 0.8709, 0.014, 0.2533], ["Ga", 0.1279, 0.5688, 0.7072], ["O", 0.6522, 0.839, 0.7009], ["O", 0.873, 0.6439, 0.4989], ["Ga", 0.2838, 0.4655, 0.5008], ["O", 0.7185, 0.3488, 0.7068], ["Sc", 0.7701, 0.2767, 0.5082], ["Sc", 0.7126, 0.7795, 0.7638], ["O", 0.9946, 0.5304, 0.374], ["O", 0.8217, 0.7656, 0.2895], ["Sc", 0.4926, 0.8388, 0.3455], ["Sc", 0.9088, 0.6097, 0.4264], ["Ga", 0.2063, 0.1812, 0.5613], ["Sc", 0.3583, 0.5042, 0.3782], ["Sc", 0.0016, 0.5891, 0.5292], ["O", 0.0972, 0.0103, 0.5875], ["O", 0.5719, 0.8162, 0.2657], ["Sc", 0.0395, 0.0052, 0.2789], ["O", 0.4051, 0.151, 0.3336], ["Ga", 0.4792, 0.2554, 0.5282], ["O", 0.3146, 0.9553, 0.6177], ["O", 0.4166, 0.4834, 0.4521], ["Ga", 0.7523, 0.6325, 0.5482], ["Sc", 0.987, 0.3326, 0.5915], ["Sc", 0.113, 0.9422, 0.7467], ["O", 0.6261, 0.4487, 0.5257], ["O", 0.6493, 0.7532, 0.3606], ["O", 0.1753, 0.2721, 0.4998], ["O", 0.4719, 0.4495, 0.3273], ["O", 0.7656, 0.2486, 0.2481], ["O", 0.7968, 0.5334, 0.3072], ["O", 0.3324, 0.8517, 0.2934], ["O", 0.9107, 0.78, 0.4025], ["Sc", 0.7891, 0.7736, 0.6507], ["Ga", 0.4179, 0.0112, 0.6758], ["Ga", 0.5716, 0.4772, 0.4623], ["Ga", 0.3434, 0.2332, 0.7296], ["O", 0.4848, 0.2782, 0.4521], ["O", 0.4682, 0.677, 0.8989], ["O", 0.6076, 0.4181, 0.6386], ["O", 0.7747, 0.9787, 0.4434], ["Ga", 0.4569, 0.7483, 0.6857], ["O", 0.9756, 0.2482, 0.4199], ["O", 0.8881, 0.2048, 0.5311], ["O", 0.3755, 0.644, 0.3295], ["Ga", 0.0485, 0.4416, 0.4213], ["H", 0.512, 0.7221, 0.258], ["H", 0.0129, 0.8543, 0.1976], ["H", 0.6948, 0.2264, 0.2234], ["H", 0.3518, 0.8853, 0.2587], ["H", 0.4046, 0.6958, 0.9161], ["H", 0.5724, 0.0765, 0.8555], ["H", 0.9523, 0.1873, 0.8688], ["H", 0.928, 0.9344, 0.8165]]}, "definitions": "The barrier for holes is the channel's valence edge less the insulator's, and that for electrons is the insulator's conduction edge less the channel's. By our own rule, the glass's valence edge passes over one filled level for every 20 anions, which in oxides usually puts it 0.2 to 0.7 eV under the highest, and with nitrogen can put it further. Its conduction edge passes over up to as many empty levels that are spread over fewer than ten atoms.", "run_times": ["r²SCAN and HSE06 on the channel in our DFT code, 2 runs (3 to 12 atoms): 24 to 45 s each on 16 vCPUs (AMD EPYC, Intel Xeon).", "melt, quench and vibrations of the glass with PET-MAD, 6 runs (115 atoms): 1,742 to 2,979 s each on 4 vCPUs (AMD EPYC, Intel Xeon).", "r²SCAN relaxation of the glass in our DFT code, 6 runs (115 atoms): 110 to 466 s each on 16 vCPUs (AMD EPYC, Intel Xeon).", "levels of the glass in our DFT code, once with HSE06 and twice with dielectric-dependent PBE0, 6 runs (115 atoms): 327 to 579 s each on 16 vCPUs (AMD EPYC).", "melt and quench of the film with PET-MAD, 16 runs (147 atoms): 1,223 to 2,974 s each on 4 vCPUs (AMD EPYC, Intel Xeon).", "relaxation of the sheet on the film with PET-MAD and D3, 16 runs (183 atoms): 375 to 988 s each on 4 vCPUs (AMD EPYC, Intel Xeon).", "r²SCAN+rVV10 relaxation of the stack in our DFT code, 16 runs (183 atoms): 73 to 356 s each on 16 vCPUs (AMD EPYC, Intel Xeon)."]}